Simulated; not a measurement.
{"formula": "SrPt2InSb", "space_group": "P2_1/m", "property": "plasma frequency and Fermi velocity", "method": {"name": "r²SCAN", "program": "The DFT code and BoltzTraP2 26.3.1", "known_error": "In our tests on 28 metals, its plasma frequencies missed the measured ones by 13% in the median and were mostly too high, most of all in the magnets Fe and FeSn, at 1.7 and 2.6 times the measured."}, "notes": ["BoltzTraP2 interpolated the bands from 1786 irreducible k-points. The sums over the Fermi surface are at 300 K, without spin–orbit coupling. The plasma frequency is Drude's, unscreened. All electrons are taken to have one mean free path λ, which isn't calculated. Correlations that make electrons heavier are left out."], "structure": {"cell": {"a": 4.73, "b": 4.566, "c": 10.745, "beta": 92.19}, "sites": [["Sr", "2e", 0.2365, 0.25, 0.2431], ["Pt", "2e", 0.2652, 0.25, 0.6357], ["Pt", "2e", 0.8154, 0.25, 0.0035], ["In", "2e", 0.7543, 0.25, 0.5039], ["Sb", "2e", 0.3013, 0.25, 0.8791]], "relaxed_in": "r²SCAN", "starting_structure": "a calculated one from the Open Quantum Materials Database"}, "values": {"plasma_frequency_eV": 4.48, "rms_fermi_velocity_1e5_m_per_s": 5.98, "resistivity_times_mean_free_path_1e-16_ohm_m2": 15.5, "lowest_plasma_frequency_eV": 3.94, "highest_plasma_frequency_eV": 5.13, "resistivity_times_mean_free_path_along_best_axis_1e-16_ohm_m2": 11.5, "resistivity_times_mean_free_path_along_worst_axis_1e-16_ohm_m2": 21.5}, "ground_state": {"method": "r²SCAN", "program": "dft", "energy_above_hull_meV_per_atom": 35, "magnetic_order": "none"}, "notes_on_the_results": {"notes": ["The plasma frequency is 5.13 eV along b, 4.28 at 17° from a and 3.94 at 17° from the normal to the ab plane, with a root mean square of 4.48. On their own k-mesh, these sums have 0.50 states per eV and atom at the Fermi level.", "The resistivity times λ is 11.5 × 10⁻¹⁶ Ω m² along b, 16.6 at 6° from a and 21.5 at 6° from the normal to the ab plane, with a harmonic mean of 15.5."]}, "run_times": {"this_property": ["r²SCAN single point with band energies, 8 runs (10 atoms, 196 k-points): from 14 s (bands at 88 k-points) to 37 s (bands at 893 k-points) on 16 vCPUs, summing to 3.4 min.", "BoltzTraP2, band interpolation and Boltzmann transport, 4 runs (10 atoms): from 5 s (7 bands, 88 irreducible k-points) to 21 s (8 bands, 1,786 irreducible k-points) on 4 vCPUs (AMD EPYC), summing to 39 s.", "Together these used 58 vCPU-minutes."]}}